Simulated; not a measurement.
{"formula": "RbCuFe2Cl8", "space_group": "C2/m", "property": "refractive index and optical absorption", "method": {"name": "r²SCAN+U+rVV10 by independent particles, moved to HSE06's gap, without excitons, local fields, phonons or spin–orbit coupling", "program": "dft", "known_error": "We have no test on magnets, and in our tests on 54 other crystals with direct gaps over 1.2 eV, it missed the refractive index measured below the gap by 3% on average."}, "notes": ["The onsets share the error of HSE06's gap. In our tests on 44 magnetic insulators of 3d metals, HSE06 missed the measured gap, mostly an edge of absorption, by 0.7 eV on average, and was usually too wide.", "The remaining notes are on the crystal's structure and ground state.", "r²SCAN binds monovalent Cu in halides too weakly against divalent Cu and the metal, by 0.3 to 0.5 eV for each Cu atom in our tests against measurement. So it makes the real CuCl, CuBr and CuI unstable, and halides with less Cu too stable.", "In our tests on five chlorides and bromides, the gap in r²SCAN with a U was up to 1.5 eV too narrow.", "r²SCAN+U+rVV10 can choose the wrong magnetic order, or give one to a crystal that really has none."], "caution": "Some of these results are doubtful; see the notes after them.", "values": {"refractive_index_at_long_wavelengths": 2.06, "electronic_permittivity": 4.26, "refractive_index_at_589_nm": 3.4, "refractive_index_at_589_nm_by_polarisation": {"at 13° from c": 2.68, "along b": 3.69, "at 23° from a": 3.82}, "birefringence_at_long_wavelengths": 0.206, "birefringence_at_589_nm": 1.139, "abbe_number": null, "onset_of_direct_absorption_at_1_per_μm_eV": 1.82, "onset_above_band_gap_eV": 0.02, "onset_of_direct_absorption_at_10_per_μm_eV": 1.88, "direct_absorption_at_589_nm_per_μm": 33, "efficiency_of_an_ideal_solar_cell_0.5_μm_thick_by_direct_absorption_percent": 25.7}, "structure": {"cell": {"a": 9.957, "b": 7.09, "c": 9.118, "beta": 100.15}, "sites": [["Rb", "2a", 0, 0, 0], ["Cu", "2c", 0, 0, 0.5], ["Fe", "4i", 0.3951, 0, 0.7091], ["Cl", "4i", 0.2383, 0, 0.5035], ["Cl", "4i", 0.3195, 0, 0.9229], ["Cl", "8j", 0.0288, 0.2487, 0.7021]], "relaxed_in": "r²SCAN+U+rVV10 (U = 2.5 eV on Fe)", "starting_structure": "a calculated one from the Alexandria database"}, "ground_state": {"method": "r²SCAN+U+rVV10", "program": "dft", "energy_above_hull_meV_per_atom": 62, "magnetic_order": "antiferromagnetic"}, "notes_on_the_results": {"notes": ["Every transition is moved up by 0.95 eV, which makes the least direct gap 1.82 eV, as in HSE06. The band gap in HSE06 is 1.80 eV, and without phonons nothing is absorbed between the two.", "The transition across r²SCAN+U+rVV10's least direct gap is weak: its Kane energy 2|p|²/m is 0.06 eV, as a mean over polarisations. No transition at that point up to 3.0 eV higher has a mean Kane energy of 1 eV. But absorption is strong just above that gap, so the transition across the least direct gap doesn't describe the edge.", "Some polarisation reaches 1 per μm at 1.82 eV, and at 1.92 eV all of them do, a spread of 0.10 eV. The first polarisation lies at 38° from a and the last at 32° from c, 73° apart.", "Up to 9 eV, the mean ε₂, smoothed by 0.1 eV, has 5 peaks, of which the lowest in energy and the most prominent are 7.5 at 2.1 eV, 2.3 at 4.6 eV, 1.4 at 6.2 eV and 1.6 at 7.7 eV.", "Light of 589 nm lies above the direct gap, so the index there is the real part of a complex one, which we haven't tested and which can change fast with the wavelength. The mean index doesn't rise from 656 nm to 486, where it is 3.37 and 1.26, so it has no Abbe number.", "Sunlight (AM1.5G) offers 19.7 mA/cm² above the band gap of 1.80 eV, of which a film 500 nm thick on a mirror, with no reflection at its front, absorbs 18.6. With only the radiative loss of a perfect absorber with that gap, a film's efficiency would be 25.7%. That is as uncertain as the absorption near the edge.", "The shift exceeds the gap that it corrects, so the strength of the absorption near the edge is uncertain. Where that absorption is strong, the index is uncertain too, even at long wavelengths. In a magnet one shift for all transitions is crude, and those within an ion's own shell, which colour many such crystals, are missing."]}, "run_times": {"this_property": ["HSE06 single point with band energies (24 atoms, 12 k-points, bands at 7 k-points, spin-polarised): 55 s on 16 vCPUs (Intel Xeon).", "r²SCAN+U+rVV10 single point with independent-particle optics (24 atoms, 60 k-points, 30-point k-mesh for the optics, 250 bands, k·p interpolation between the k-points, spin-polarised): 97 s on 16 vCPUs (Intel Xeon).", "r²SCAN+U+rVV10 single point with independent-particle optics (24 atoms, 60 k-points, 1 k-point for the optics, 57 empty bands, spin-polarised): 60 s on 16 vCPUs (Intel Xeon).", "Together these used 57 vCPU-minutes."]}}